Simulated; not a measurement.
{"formula": "C17H11N2O4Re", "space_group": "P-1", "property": "orbital make-up of the electronic states", "method": {"name": "r²SCAN+rVV10, with Löwdin's projections of the states", "program": "our DFT code", "known_error": "In our tests on 61 crystals, our DFT code and VASP agreed within 0.05 eV on a centre and 1 point on a share nine times in ten, but another choice of orbitals often changes a share by 10 to 60% of itself, and typically moves a centre by 0.1 eV, or by 0.3 for an early metal's d and 0.7 for a metal's p."}, "notes": ["Our DFT code projects the states on free atoms' orbitals, made orthogonal by Löwdin's method, and our own script averages over energy, so counts and shares are approximate.", "A shell's centre is the mean energy of the middle 80% of its filled states, over all its element's atoms, and its marks are the means around their 10% and 90% points. Its count includes its share of the bonds, so a formally empty shell has one too.", "What a shell has below the lowest energy that is counted, as in the 2s bands of N, O and F, is left out, so its count can be short.", "Energies are from the valence-band top, and states are counted down to −12 eV. A shell may have gaps between its marks, so its centre is a mean and needn't be a level. Weight in a distant band can pull a mark far out, and the centre too.", "The shares of the highest filled and the lowest empty state are means over any states that are degenerate with them. Those within 0.3 eV can differ, since a flatter band nearby can outweigh that state.", "The rest of the states lies in shells that aren't named, such as most elements' outer s, or in no orbital, as between the atoms. Most metals' empty p shells aren't projected on, so their neighbours' counts and shares take in part of that weight.", "These states are calculated without spin–orbit coupling, which would split Re 5d.", "The remaining notes are on the crystal's structure and ground state.", "In a crystal of molecules, the gap in r²SCAN+rVV10 was typically 35 to 45% narrower than by G₀W₀ in our tests."], "values": {"filled_shells": {"N 2p": {"electrons_per_atom": 3.3, "centre_eV": -5.5, "lower_mark_eV": -9.3, "upper_mark_eV": -3.1}, "H 1s": {"electrons_per_atom": 0.7, "centre_eV": -6.55, "lower_mark_eV": -9.9, "upper_mark_eV": -4.0}, "Re 5d": {"electrons_per_atom": 5.7, "centre_eV": -2.91, "lower_mark_eV": -8.0, "upper_mark_eV": -0.9}, "C 2p": {"electrons_per_atom": 2.6, "centre_eV": -5.62, "lower_mark_eV": -9.5, "upper_mark_eV": -2.0}, "O 2p": {"electrons_per_atom": 4.5, "centre_eV": -5.79, "lower_mark_eV": -8.8, "upper_mark_eV": -1.6}}, "shares_within_0.3_eV_of_the_valence_band_top_percent": {"C 2p": 58, "O 2p": 29, "Re 5d": 9, "N 2p": 3, "the rest": 2}, "shares_within_0.3_eV_of_the_conduction_band_bottom_percent": {"C 2p": 72, "N 2p": 19, "O 2p": 4, "Re 5d": 1, "the rest": 4}, "shares_of_the_highest_filled_state_percent": {"C 2p": 58, "O 2p": 29, "Re 5d": 8, "N 2p": 3, "the rest": 2}, "shares_of_the_lowest_empty_state_percent": {"C 2p": 71, "N 2p": 20, "O 2p": 3, "Re 5d": 1, "the rest": 4}}, "structure": {"cell": {"a": 6.918, "b": 9.167, "c": 12.251, "alpha": 87.1, "beta": 81.72, "gamma": 77.07}, "sites": [["N", "2i", -0.0008, 0.3322, 0.1756], ["N", "2i", 0.1138, 0.7446, 0.5947], ["H", "2i", 0.0258, 0.3869, 0.6723], ["H", "2i", 0.0646, 0.1714, 0.9216], ["H", "2i", 0.1789, 0.135, 0.3756], ["H", "2i", 0.2796, 0.2136, 0.5447], ["H", "2i", 0.2701, 0.6433, 0.055], ["H", "2i", 0.2712, 0.1837, 0.1448], ["H", "2i", 0.3209, 0.5262, 0.3773], ["H", "2i", 0.3978, 0.6182, 0.5515], ["H", "2i", 0.4279, 0.1238, 0.8504], ["H", "2i", 0.4565, 0.3781, 0.0716], ["H", "2i", 0.4184, 0.6761, 0.2363], ["Re", "2i", 0.1877, 0.8188, 0.7508], ["C", "2i", 0.0141, 0.4062, 0.8778], ["C", "2i", 0.0136, 0.6495, 0.4026], ["C", "2i", 0.0224, 0.0065, 0.2442], ["C", "2i", 0.0724, 0.2099, 0.4321], ["C", "2i", 0.1056, 0.5231, 0.8312], ["C", "2i", 0.1278, 0.2545, 0.5269], ["C", "2i", 0.1332, 0.2605, 0.8846], ["C", "2i", 0.1941, 0.5557, 0.0873], ["C", "2i", 0.1939, 0.3001, 0.1398], ["C", "2i", 0.206, 0.6017, 0.4299], ["C", "2i", 0.2475, 0.8719, 0.8884], ["C", "2i", 0.2505, 0.6521, 0.5259], ["C", "2i", 0.2969, 0.4103, 0.0967], ["C", "2i", 0.3126, 0.4952, 0.7877], ["C", "2i", 0.3341, 0.2349, 0.8442], ["C", "2i", 0.3729, 0.9289, 0.6757], ["C", "2i", 0.4239, 0.3492, 0.7952], ["O", "2i", 0.1579, 0.905, 0.24], ["O", "2i", 0.2838, 0.9052, 0.9722], ["O", "2i", 0.3881, 0.6075, 0.743], ["O", "2i", 0.4871, 0.9943, 0.6305]], "relaxed_in": "r²SCAN+rVV10", "starting_structure": "a measured one from the Crystallography Open Database"}, "ground_state": {"method": "r²SCAN+rVV10", "program": "our DFT code", "energy_above_hull_meV_per_atom": 207, "magnetic_order": "none"}, "notes_on_the_results": {"notes": ["The remaining notes are on the crystal's structure and ground state.", "Its volume ends 6% smaller than in the measured structure from which it began. The calculation leaves out thermal and zero-point expansion."]}, "run_times": {"this_property": ["Our DFT code, r²SCAN+rVV10 single point with density of states (70 atoms, 36 k-points, 315-point k-mesh for the density of states): 5.6 min on 16 vCPUs (Intel Xeon)."]}}